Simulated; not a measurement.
{"formula": "BiGa2AlS6", "space_group": "C2/c", "property": "spin–orbit splittings at the band edges", "method": {"name": "r²SCAN with spin–orbit coupling", "program": "dft", "known_error": "In our tests on 11 semiconductors with no atom heavier than tellurium, r²SCAN's split-off energies were typically 5% under the measured ones (in Carrier and Wei, arXiv:cond-mat/0403409), while its gaps are usually too narrow, and its spin splittings have had only one test against measurement (Sakano et al., arXiv:1205.3005)."}, "notes": ["The bands, and so the gap, were made self-consistent with spin–orbit coupling, with no atom moved.", "The crystal has an inversion, which with time reversal keeps every level twofold, so no band's spins are split.", "Coordinates of k are in the reciprocal axes of the conventional cell.", "The remaining notes are on the crystal's structure and ground state.", "Without spin–orbit coupling, the gap in r²SCAN of a compound of Pb, Bi or Po can be far wider than the real one, as it is in PbTe and Bi₂Te₃.", "With spin–orbit coupling a gap in r²SCAN is usually too narrow, so it needn't be nearer the real one than the gap without."], "values": {"r²SCAN_gap_without_the_coupling_eV": 1.86, "r²SCAN_gap_with_the_coupling_eV": 1.43, "valence_top_at": "near k = (1.02, 0, −0.34)", "conduction_bottom_at": "zone-boundary point k = (1, 0, 0)", "valence_spin_splitting_meV": 0, "valence_spin_splitting_coefficient_α_eV_Å": 0, "conduction_spin_splitting_meV": 0, "conduction_spin_splitting_coefficient_α_eV_Å": 0}, "structure": {"cell": {"a": 12.524, "b": 11.605, "c": 6.916, "beta": 111.25}, "sites": [["Bi", "4e", 0, 0.1234, 0.25], ["Ga", "8f", 0.174, 0.4332, 0.2008], ["Al", "4e", 0, 0.7997, 0.25], ["S", "8f", 0.118, 0.0722, 0.668], ["S", "8f", 0.1269, 0.2529, 0.059], ["S", "8f", 0.1342, 0.4145, 0.492]], "relaxed_in": "r²SCAN", "starting_structure": "a calculated one from the Alexandria database"}, "ground_state": {"method": "r²SCAN", "program": "dft", "energy_above_hull_meV_per_atom": 107, "magnetic_order": "none"}, "notes_on_the_results": {"notes": ["Without the coupling, neither edge is a threefold level that lies clear of the other bands, so no split-off energy is given."]}, "run_times": {"this_property": ["r²SCAN+SOC single point with band energies (20 atoms, 24 k-points, with a search for the band edges over many further k-points): 44 s on 16 vCPUs (Intel Xeon)."]}}